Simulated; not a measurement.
{"formula": "Ac2ScVO6", "space_group": "P2_1/c", "property": "effective masses", "method": {"name": "r²SCAN+U without spin–orbit coupling or phonons, as the bare bands' conductivity masses, averaged over each edge's carriers at 300 K", "program": "The DFT code and BoltzTraP2 26.3.1"}, "notes": ["A carrier's mass is the harmonic mean over directions.", "The distance to the next band is the least at one k-point, among the states within 0.1 eV of the edge.", "The moments are held in their order, which a real crystal may have lost at 300 K. Another order, even of nearly the same energy, can halve or double a heavy mass.", "Values are capped at 50 mₑ. A heavier mass is only rough, and the interpolation's noise can make it far too light.", "These masses can depend strongly on the U, and with the same U two codes differed by a quarter in one of our tests. Real carriers in such a crystal may hop as small polarons, which are left out.", "Coordinates of k are in the reciprocal axes of the conventional cell.", "The remaining notes are on the crystal's structure and ground state.", "In our tests on oxides, the gap in r²SCAN with a U missed measured ones by 0.5 eV on average, and was about as often too wide as too narrow.", "r²SCAN+U can choose the wrong magnetic order, or give one to a crystal that really has none."], "caution": "Some of these results are doubtful; see the notes after them.", "values": {"electron_mass_mₑ": 1.7, "electron_masses_by_direction_mₑ": {"along b": 1.0, "along a": 1.2, "normal to the ab plane": "over 50"}, "electron_density_of_states_mass_mₑ": 2.9, "effective_density_of_conduction_states_at_300_K_per_cm3": 1.2e+20, "conduction_bottom_at": "Γ", "distance_to_the_next_conduction_band_of_its_spin_eV": 0.93, "hole_mass_mₑ": 16, "hole_masses_by_direction_mₑ": {"at 4° from the normal to the ab plane": 12, "at 4° from a": 17, "along b": 20}, "hole_density_of_states_mass_mₑ": 17, "effective_density_of_valence_states_at_300_K_per_cm3": 1.7e+21, "valence_top_at": "zone-boundary point k = (0, 0.5, 0.5)", "distance_to_the_next_valence_band_of_its_spin_eV": 0.01}, "structure": {"cell": {"a": 5.703, "b": 5.686, "c": 9.976, "beta": 124.78}, "sites": [["Sc", "2a", 0, 0, 0], ["Ac", "4e", 0.2539, 0.0239, 0.7505], ["V", "2d", 0.5, 0, 0.5], ["O", "4e", 0.1873, 0.01, 0.2505], ["O", "4e", 0.2599, 0.7152, 0.0328], ["O", "4e", 0.3183, 0.2255, 0.0331]], "relaxed_in": "r²SCAN+U (U = 1 eV on V)", "starting_structure": "a calculated one from the Alexandria database"}, "ground_state": {"method": "r²SCAN+U", "program": "dft", "energy_above_hull_meV_per_atom": 5, "magnetic_order": "antiferromagnetic"}, "notes_on_the_results": {"notes": ["Electrons, whose edge lies at Γ: 1.02 mₑ along b, 1.21 along a and 450 normal to the ab plane, with a harmonic mean of 1.66. Their density-of-states mass, with all bands and valleys, is 2.87 mₑ. At the edge's own wavevector, the next band of its spin lies 0.93 eV higher. Among the states within 0.1 eV of the edge, that vertical distance is no smaller.", "HSE06 puts the valence top at zone-boundary point k = (0, 0.5, 0), so the holes' masses may differ from these.", "The gap of these bands, 1.27 eV, is well under HSE06's, 2.77, but HSE06 can overstate the gaps of such compounds, so either may be the nearer."], "on_the_method": {"known_error": "We have no test on magnets or on bands as narrow as its holes', whose masses depend strongly on the functional and the U, and whose real carriers often hop as small polarons."}}, "run_times": {"this_property": ["r²SCAN+U single point with band energies, 5 runs (20 atoms, 150 k-points, spin-polarised): from 60 s (bands at 101 k-points) to 5.1 min (bands at 320 k-points) on 16 vCPUs, summing to 19 min.", "BoltzTraP2, band interpolation and Boltzmann transport (20 atoms, 6 bands, 625 irreducible k-points): 8 s on 4 vCPUs (AMD EPYC).", "Together these used 5.0 vCPU-hours."]}}